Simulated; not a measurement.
{"formula": "Ge4TeSe3", "space_group": "Pmn2_1", "property": "phonon spectrum", "method": {"name": "harmonic phonons by finite displacements in r²SCAN+rVV10", "program": "Our DFT code for the forces and phonopy 4.13 for the interpolation, with our own scripts for the force constants and sums", "known_error": "In our tests of r²SCAN, 11 of 136 crystals with a measured structure had an imaginary mode, and in 7 crystals whose lowest mode was at 20i to 73i cm⁻¹, VASP's lay within 9 cm⁻¹ of it."}, "notes": ["The force constants are from frozen waves at 8 distinct wavevectors, on a superlattice that is at least 11 Å across.", "The LO–TO splitting is from Born charges and ε∞ found by perturbation theory in our DFT code with r²SCAN.", "The optical frequencies at Γ are without the shift of the longitudinal modes.", "The zone's boundary is listed only where a wave doubles the cell.", "The dispersion's lines are in the reciprocal axes of the conventional cell, and run from Γ up to the wave that doubles the primitive cell. A point with * is interpolated, which is least sure for the lowest branches, and can make a real mode imaginary. At ζ = 0 the longitudinal modes have their shift for that direction.", "A negative frequency is an imaginary one.", "Wavevectors q are in the reciprocal axes of the conventional cell.", "The values leave out spin–orbit coupling.", "The remaining notes are on the crystal's structure and ground state.", "Without spin–orbit coupling, a narrow gap in r²SCAN+rVV10 of a compound of Sb, Te, Hg or Tl can be too wide as well as too narrow."], "caution": "Some of these results are doubtful; see the notes after them.", "structure": {"cell": {"a": 11.43, "b": 5.817, "c": 5.823}, "sites": [["Ge", "2a", 0, 0.2087, 0], ["Ge", "2a", 0, 0.7597, 0.4687], ["Ge", "4b", 0.2452, 0.712, 0.9689], ["Te", "2a", 0, 0.2449, 0.5223], ["Se", "2a", 0, 0.7632, 0.0276], ["Se", "4b", 0.2495, 0.2698, 0.0242]], "relaxed_in": "r²SCAN+rVV10", "starting_structure": "a calculated one from the Alexandria database"}, "values": {"has_imaginary_modes": true, "most_imaginary_frequency_cm-1": -59, "most_imaginary_at": "Γ", "highest_frequency_cm-1": 203, "optical_frequencies_at_gamma_cm-1": [-59, -46, 47, 48, 49, 50, 62, 64, 66, 69, 73, 75, 80, 81, 82, 86, 86, 86, 92, 93, 98, 99, 100, 104, 105, 107, 113, 122, 125, 125, 128, 128, 131, 133, 141, 144, 152, 154, 157, 157, 159, 165, 166, 166, 170], "highest_longitudinal_frequency_at_gamma_cm-1": 193, "frequencies_at_zone_boundary_cm-1": {"q = (0, 1/2, 0)": [-46, -46, 42, 45, 46, 53, 56, 61, 65, 69, 71, 73, 73, 78, 81, 83, 89, 94, 96, 98, 99, 100, 106, 107, 108, 110, 115, 116, 129, 130, 132, 132, 135, 136, 144, 150, 151, 155, 156, 157, 160, 168, 175, 177, 188, 189, 194, 198], "q = (0, 0, 1/2)": [-41, -41, 41, 41, 45, 45, 61, 61, 62, 62, 72, 72, 75, 75, 81, 81, 82, 82, 92, 92, 101, 101, 104, 104, 108, 108, 116, 116, 121, 121, 129, 129, 132, 132, 142, 142, 149, 149, 153, 153, 174, 174, 189, 189, 189, 189, 198, 198], "q = (0, 1/2, 1/2)": [-32, -32, 54, 54, 71, 71, 73, 73, 74, 74, 78, 78, 82, 82, 86, 86, 97, 97, 107, 107, 109, 109, 113, 113, 115, 115, 125, 125, 131, 131, 132, 132, 143, 143, 166, 166, 170, 170, 172, 172, 189, 189, 198, 198, 198, 198, 202, 202], "q = (1/2, 0, 0)": [22, 22, 26, 26, 55, 55, 62, 62, 64, 64, 66, 66, 67, 67, 70, 70, 80, 80, 88, 88, 90, 90, 97, 97, 104, 104, 107, 107, 108, 108, 113, 113, 128, 128, 131, 131, 145, 145, 155, 155, 158, 158, 165, 165, 168, 168, 170, 170], "q = (1/2, 0, 1/2)": [44, 44, 49, 49, 59, 59, 63, 63, 67, 67, 70, 70, 74, 74, 82, 82, 92, 92, 96, 96, 97, 97, 102, 102, 108, 108, 112, 112, 121, 121, 126, 126, 130, 130, 144, 144, 151, 151, 153, 153, 175, 175, 188, 188, 191, 191, 198, 198], "q = (1/2, 1/2, 0)": [45, 45, 50, 50, 51, 51, 62, 62, 69, 69, 74, 74, 82, 82, 87, 87, 90, 90, 98, 98, 99, 99, 100, 100, 108, 108, 116, 116, 128, 128, 131, 131, 136, 136, 148, 148, 153, 153, 158, 158, 166, 166, 177, 177, 190, 190, 196, 196], "q = (1/2, 1/2, 1/2)": [62, 62, 67, 67, 70, 70, 72, 72, 74, 74, 76, 76, 88, 88, 95, 95, 102, 102, 102, 102, 106, 106, 110, 110, 114, 114, 120, 120, 126, 126, 131, 131, 143, 143, 169, 169, 169, 169, 171, 171, 191, 191, 198, 198, 199, 199, 203, 203]}, "dispersion_cm-1": {"(ζ, 0, 0)": {"ζ = 0": [-46, -41, 0, 0, 0, 47, 48, 49, 50, 62, 64, 66, 69, 73, 75, 80, 82, 85, 86, 86, 88, 92, 98, 99, 100, 104, 105, 107, 113, 122, 125, 125, 128, 128, 131, 133, 141, 144, 152, 154, 157, 157, 158, 159, 165, 166, 166, 170], "ζ = 1/4*": [-19, -13, 13, 24, 36, 37, 39, 57, 57, 65, 66, 68, 68, 74, 77, 80, 81, 83, 84, 87, 91, 93, 93, 101, 101, 104, 106, 107, 108, 116, 118, 122, 126, 128, 131, 132, 143, 145, 154, 155, 157, 158, 162, 162, 166, 167, 167, 170], "ζ = 1/2": [22, 22, 26, 26, 55, 55, 62, 62, 64, 64, 66, 66, 67, 67, 70, 70, 80, 80, 88, 88, 90, 90, 97, 97, 104, 104, 107, 107, 108, 108, 113, 113, 128, 128, 131, 131, 145, 145, 155, 155, 158, 158, 165, 165, 168, 168, 170, 170]}, "(0, ζ, 0)": {"ζ = 0": [-59, -46, 0, 0, 0, 47, 48, 49, 49, 62, 64, 66, 69, 73, 75, 80, 81, 82, 86, 86, 86, 92, 93, 98, 100, 100, 105, 105, 113, 119, 122, 125, 125, 128, 130, 131, 133, 144, 152, 154, 157, 157, 157, 159, 165, 166, 169, 191], "ζ = 1/4*": [-53, -46, 24, 32, 48, 51, 51, 56, 59, 64, 65, 69, 73, 77, 80, 83, 83, 85, 91, 93, 94, 97, 100, 102, 102, 102, 105, 113, 124, 126, 127, 129, 130, 134, 138, 142, 146, 147, 156, 156, 159, 161, 165, 166, 175, 178, 182, 195], "ζ = 1/2": [-46, -46, 42, 45, 46, 53, 56, 61, 65, 69, 71, 73, 73, 78, 81, 83, 89, 94, 96, 98, 99, 100, 106, 107, 108, 110, 115, 116, 129, 130, 132, 132, 135, 136, 144, 150, 151, 155, 156, 157, 160, 168, 175, 177, 188, 189, 194, 198]}, "(0, 0, ζ)": {"ζ = 0": [-59, -46, 0, 0, 0, 47, 48, 49, 49, 62, 65, 66, 69, 73, 75, 80, 81, 82, 86, 86, 86, 92, 93, 98, 99, 100, 104, 105, 107, 115, 122, 125, 125, 128, 131, 133, 141, 142, 147, 152, 157, 157, 159, 164, 166, 166, 170, 193], "ζ = 1/4*": [-51, -43, 23, 25, 45, 51, 53, 56, 61, 63, 64, 67, 71, 75, 77, 79, 80, 83, 88, 92, 93, 95, 98, 102, 103, 105, 107, 113, 114, 117, 127, 127, 128, 132, 133, 142, 142, 143, 155, 159, 161, 163, 174, 178, 178, 178, 183, 197], "ζ = 1/2": [-41, -41, 41, 41, 45, 45, 61, 61, 62, 62, 72, 72, 75, 75, 81, 81, 82, 82, 92, 92, 101, 101, 104, 104, 108, 108, 116, 116, 121, 121, 129, 129, 132, 132, 142, 142, 149, 149, 153, 153, 174, 174, 189, 189, 189, 189, 198, 198]}}, "density_of_states": {"bin_width_cm-1": 20, "percent_of_modes": [0, 2, 8, 17, 15, 16, 11, 9, 10, 10, 0], "percent_imaginary": 1.9}, "mean_frequency_cm-1": null, "zero_point_energy_meV_per_atom": null, "vibrational_entropy_J_per_K_mol_atoms": null, "isochoric_heat_capacity_J_per_K_mol_atoms": null}, "ground_state": {"method": "r²SCAN+rVV10", "program": "our DFT code", "energy_above_hull_meV_per_atom": 69, "magnetic_order": "none"}, "notes_on_the_results": {"notes": ["There are imaginary modes at 4 of the 8 wavevectors that were calculated. The lowest calculated mode is 59i cm⁻¹ at Γ. It has 72% of its kinetic energy on Ge and 28% on Se, and moves the atoms mostly along a. Ge moves furthest. So the crystal would distort at 0 K, unless zero-point motion prevents it. Heat can make such a structure stable, which harmonic phonons can't show.", "The sums over the modes don't count as values, since they need every mode to be real. With every imaginary mode, which is 1.9% of all, taken as a real one of the same size, the sums over the zone give a mean frequency of 112 cm⁻¹, a zero-point energy of 20.8 meV per atom, and at 298 K an entropy of 43.2 and a heat capacity of 24.3 J/(K·mol of atoms)."]}, "run_times": {"this_property": ["Our DFT code, r²SCAN+rVV10 single point, 122 runs: from 21 s (16 atoms, 128 k-points) to 75 s (32 atoms, 64 k-points) on 16 vCPUs, summing to 1.7 h.", "Our DFT code, r²SCAN DFPT permittivity and Born charges with their ground state (16 atoms, 100 k-points, 800-point k-mesh for the density and further k-points of its own for the field's response): 52 s on one H100 GPU.", "phonopy, phonon spectrum and thermal properties from given force constants (16 atoms): 3 s on 4 vCPUs (AMD EPYC).", "phonopy, phonon density of states from given force constants (16 atoms): 2 s on 4 vCPUs (AMD EPYC).", "phonopy, phonon dispersion from given force constants (16 atoms): 2 s on 4 vCPUs (AMD EPYC).", "Together these used 27 vCPU-hours and 52 s of an H100."]}}